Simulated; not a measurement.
{"formula": "CsIO3", "space_group": "R3m", "property": "the band gap in the modified Becke–Johnson potential, a semilocal stand-in for a hybrid", "method": {"name": "the mBJ potential, starting from the crystal as relaxed in r²SCAN", "program": "VASP 6.6.1", "run_in": "mBJ", "in_general": "Tran and Blaha's potential (2009) is made for gaps. It is self-consistent on the ground state's structure and magnetic order, without spin–orbit coupling. In our tests against measured gaps, it erred by 0.2 eV without bias for 29 common s–p semiconductors, where r²SCAN was 0.55 too low. mBJ averaged 0.7 too low for wide-gap insulators, 0.4 for empty d shells and 1.3 for copper(I). Open d shells can be far off. VASP gives the potential and its levels, and our own scripts find the band edges.", "caveats": ["The authors of mBJ fitted its two parameters to the measured band gaps of 23 solids, and this crystal may have been among them."]}, "structure": {"cell": {"a": 6.632, "c": 8.122}, "sites": [["Cs", "3a", 0, 0, 0], ["I", "3a", 0, 0, 0.4823], ["O", "9b", 0.1399, 0.8601, 0.3787]], "relaxed_in": "r²SCAN", "starting_structure": "a calculated one from the Open Quantum Materials Database"}, "values": {"band_gap_in_mBJ_in_eV": 4.03, "excess_of_the_least_direct_gap_over_the_band_gap_in_mBJ_in_eV": 0}, "notes_on_the_results": {"notes": ["Band gap in mBJ, by VASP, on the structure that r²SCAN gave: 4.03 eV, direct, at the zone-boundary point k = (0, 1, 0.5). Here k is in the reciprocal axes of the conventional cell.", "The potential's strength c, which follows from the cell's mean of |∇ρ|/ρ, is 1.39. Becke and Johnson's own potential has c = 1.", "Band gap in r²SCAN itself, by our DFT code in the ground state: 3.51 eV, direct, at the zone-boundary point k = (0, 1, 0.5)."]}, "run_times": {"this_calculation": ["VASP, mBJ ground state and band-edge search (5 atoms, 108 k-points): 36 s on 16 vCPUs (AMD EPYC)."]}}